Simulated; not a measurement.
{"formula": "AuS2O6F2", "space_group": "P-1", "property": "band gap and magnetic moments under pressure", "method": {"name": "r²SCAN+rVV10, from cells of slightly less and more volume with the shape and atoms relaxed, at 0 K", "program": "dft", "known_error": "In our tests of r²SCAN on nine mostly stiff crystals without moments, the gap's dE/d ln V was on average 1.0 eV from the measured one and its dE/dP 7 meV per GPa, though a soft crystal's error per GPa can be many times that, and those tests say nothing of a magnet's slopes."}, "notes": ["Its molecules, chains or layers are only weakly bound to one another, so the modulus, and any slope per GPa, is rough.", "The slopes leave out spin–orbit coupling, which can change them.", "The remaining notes are on the crystal's structure and ground state.", "Without a U, the gap in r²SCAN+rVV10 of a compound with moments on an open d shell can be several times too narrow.", "r²SCAN+rVV10 can choose the wrong magnetic order, or give one to a crystal that really has none."], "caution": "Some of these results are doubtful; see the notes after them.", "values": {"gap_slope_with_pressure_meV_per_GPa": -6.9, "gap_slope_with_log_volume_eV": 0.1, "least_direct_gap_slope_with_log_volume_eV": 0.06, "log_moment_slope_with_log_volume": 0.0, "hydrostatic_bulk_modulus_GPa": 14.5}, "structure": {"cell": {"a": 4.863, "b": 5.053, "c": 6.986, "alpha": 91.05, "beta": 96.29, "gamma": 114}, "sites": [["Au", "1a", 0, 0, 0], ["S", "2i", 0.3306, 0.6906, 0.7497], ["O", "2i", 0.0537, 0.6778, 0.8229], ["O", "2i", 0.3677, 0.4255, 0.7577], ["O", "2i", 0.4033, 0.0407, 0.1828], ["F", "2i", 0.2728, 0.7379, 0.5319]], "relaxed_in": "r²SCAN+rVV10", "starting_structure": "a calculated one from the Alexandria database"}, "ground_state": {"method": "r²SCAN+rVV10", "program": "dft", "energy_above_hull_meV_per_atom": 34, "band_gap_eV": 1.21, "band_gap_with_spin_orbit_eV": 1.15, "magnetic_order": "antiferromagnetic"}, "notes_on_the_results": {"notes": ["With 2% less and more volume (steps of 0.02 in ln V), and the shape and atoms relaxed, in the same magnetic order, the pressure changes by +0.31 and −0.27 GPa, which is a bulk modulus of 14.5 GPa. Each 1% of volume changes a by 0.11%, b by 0.65% and c by 0.29%, and the angles too.", "The r²SCAN+rVV10 gap changes by −1 meV when squeezed and by +3 meV when stretched, so dE/d ln V is 0.10 eV and dE/dP is −6.9 meV per GPa. The two sides differ, so that slope is rough.", "The least direct gap changes by −1 meV when squeezed and by +1 meV when stretched, so its dE/d ln V is 0.06 eV and its dE/dP is −3.9 meV per GPa.", "The integral of the spin density's size, which is 0.10 μB per atom, changes by 0.00% when squeezed and by 0.00% when stretched, so d ln m/d ln V is 0.00.", "A slope of under 1 eV in the volume is within the method's error, so even its sign is unsure.", "The remaining notes are on the crystal's structure and ground state.", "The crystal's relaxation began in space group P-3 with 11 atoms in the primitive cell, and didn't keep that symmetry.", "Against the structure on which the magnetic orders were first compared, the lowest one's relaxation strains the crystal by up to 9.7% and shifts atoms by up to 0.58 Å."]}, "run_times": {"this_property": ["r²SCAN+rVV10 relaxation in a fixed cell, 11 runs (22 atoms, 144 k-points, spin-polarised): from 34 s (4 steps) to 97 s (7 steps) on 16 vCPUs, summing to 12 min.", "r²SCAN+rVV10 single point with band energies, 3 runs (22 atoms, 144 k-points, bands at 83 k-points, spin-polarised): 20 to 23 s each on 16 vCPUs (AMD EPYC), summing to 66 s.", "Together these used 3.4 vCPU-hours."]}}